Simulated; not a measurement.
{"formula": "Ag2GaSn", "space_group": "P2_1/m", "property": "orbital make-up of the electronic states", "method": {"name": "r²SCAN, with Löwdin's projections of the states", "program": "our DFT code", "known_error": "In our tests on 61 crystals, our DFT code and VASP agreed within 0.05 eV on a centre and 1 point on a share nine times in ten, but another choice of orbitals often changes a share by 10 to 60% of itself, and typically moves a centre by 0.1 eV, or by 0.3 for an early metal's d and 0.7 for a metal's p."}, "notes": ["Our DFT code projects the states on free atoms' orbitals, made orthogonal by Löwdin's method, and our own script averages over energy, so counts and shares are approximate.", "A shell's centre is the mean energy of the middle 80% of its filled states, over all its element's atoms, and its marks are the means around their 10% and 90% points. Its count includes its share of the bonds, so a formally empty shell has one too.", "Energies are from the Fermi level, and states are counted down to −12 eV, or −17 for Ga 4s, Ga 4p, Sn 5s and Sn 5p. A shell may have gaps between its marks, so its centre is a mean and needn't be a level. Weight in a distant band can pull a mark far out, and the centre too.", "Densities of states are of both spins, and are converged to about 5%, except beside narrow peaks and in dips. Those at the Fermi level are averaged over about 0.1 eV, so beside a steep edge they take in its tail.", "The rest of the states lies in shells that aren't named, such as most elements' outer s, or in no orbital, as between the atoms. Most metals' empty p shells aren't projected on, so their neighbours' counts and shares take in part of that weight.", "These states are calculated without spin–orbit coupling, which would split Sn 5p.", "The remaining notes are on the crystal's structure and ground state.", "r²SCAN puts grey tin, the reference for Sn, about 0.1 eV per atom too far below white tin, the metal (against the real difference in Mehl et al., arXiv:2010.07168). So a metal's formation energy can be about 0.1 eV too high for each Sn atom, as our fit to measured intermetallics also finds, with a wide scatter. That changes its energy above the hull only where elemental Sn is a competing phase."], "values": {"filled_shells": {"Ag 4d": {"electrons_per_atom": 9.7, "centre_eV": -5.32, "lower_mark_eV": -6.5, "upper_mark_eV": -4.2}, "Ga 4s": {"electrons_per_atom": 1.5, "centre_eV": -5.98, "lower_mark_eV": -8.9, "upper_mark_eV": -1.4}, "Ga 4p": {"electrons_per_atom": 2.2, "centre_eV": -3.36, "lower_mark_eV": -7.6, "upper_mark_eV": -0.5}, "Sn 5s": {"electrons_per_atom": 1.6, "centre_eV": -6.99, "lower_mark_eV": -9.5, "upper_mark_eV": -1.9}, "Sn 5p": {"electrons_per_atom": 2.7, "centre_eV": -3.01, "lower_mark_eV": -6.9, "upper_mark_eV": -0.5}}, "states_at_the_fermi_level_per_eV_per_atom": 0.3, "mean_states_per_eV_per_atom_in_ranges_from_the_fermi_level": {"−1.5 to 0 eV": 0.37, "−0.3 to 0 eV": 0.31, "0 to 0.3 eV": 0.28, "0 to 1.5 eV": 0.31}, "shares_at_the_fermi_level_percent": {"Sn 5p": 36, "Ga 4p": 28, "Ag 4d": 9, "Ga 4s": 9, "Sn 5s": 7, "the rest": 11}, "states_at_the_fermi_level_per_eV_per_atom_of_its_element": {"Ag 4d": 0.056, "Ga 4s": 0.1, "Ga 4p": 0.33, "Sn 5s": 0.083, "Sn 5p": 0.43}}, "structure": {"cell": {"a": 4.516, "b": 5.581, "c": 6.682, "beta": 105.65}, "sites": [["Ag", "4f", 0.221, 0.0012, 0.2156], ["Ga", "2e", 0.6681, 0.25, 0.1114], ["Sn", "2e", 0.2028, 0.25, 0.6018]], "relaxed_in": "r²SCAN", "starting_structure": "a calculated one from the Alexandria database"}, "ground_state": {"method": "r²SCAN", "program": "our DFT code", "energy_above_hull_meV_per_atom": 95, "magnetic_order": "none"}, "notes_on_the_results": {"notes": ["Within 1.5 eV of the Fermi level the density of states, per eV and atom and averaged over about 0.1 eV, is highest (0.42) at −0.55 eV. Within 1.5 eV of the Fermi level it is lowest (0.26) at +0.35 eV."]}, "run_times": {"this_property": ["Our DFT code, r²SCAN single point with density of states (8 atoms, 336 k-points, 1,800-point k-mesh for the density of states): 32 s on 16 vCPUs (AMD EPYC)."]}}